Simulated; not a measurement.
{"formula": "In2CrVO6", "space_group": "R3", "property": "phonon spectrum", "method": {"name": "harmonic phonons by finite displacements in r²SCAN+U", "program": "The DFT code for the forces and phonopy 4.13 for the dynamical matrices, with our own scripts for the force constants, their interpolation and the sums", "known_error": "In our tests of r²SCAN on magnetic insulators, mostly with a U, the highest optical frequency at Γ, without any longitudinal shift, was typically 1% from the measured one and at worst 35% (17 crystals), and the entropy, which lacks the spins' part, up to 22% too low (4). Those tests had phonopy's usual interpolation, and not this one, which hasn't been tested against measurement. It's least sure for the softest sound waves, which it can make too stiff or too soft, and so for the displacements, above all in layers, chains or molecules."}, "notes": ["The force constants are from frozen waves at 4 distinct wavevectors, on a superlattice that is at least 10 Å across.", "The LO–TO splitting is from Born charges and ε∞ found by perturbation theory with PBEsol+U, on the crystal as relaxed in PBEsol+U, with a U of 2.8 eV on Cr and 2.4 eV on V, so the longitudinal modes and the highest frequency are less sure than the rest.", "The optical frequencies at Γ are without the shift of the longitudinal modes.", "The sums over the modes are given whether or not the crystal survives to each temperature, and leave out anharmonicity, thermal expansion and the spins' part.", "An instability between the calculated wavevectors could be missed, as could a weak one to a uniform strain.", "The Debye temperature is that of a Debye spectrum with the same mean frequency, and can lie far from the usual one, which rests on the sound waves.", "Wavevectors q are in the reciprocal axes of the conventional cell.", "The remaining notes are on the crystal's structure and ground state.", "In our tests on oxides, the gap in r²SCAN with a U missed measured ones by 0.5 eV on average, and was about as often too wide as too narrow.", "r²SCAN+U can choose the wrong magnetic order, or give one to a crystal that really has none."], "caution": "The crystal's structure or ground state is in some doubt; see the notes after the results.", "structure": {"cell": {"a": 5.28, "c": 13.884}, "sites": [["In", "3a", 0, 0, 0], ["In", "3a", 0, 0, 0.499], ["Cr", "3a", 0, 0, 0.7122], ["V", "3a", 0, 0, 0.2145], ["O", "9b", 0.0534, 0.7042, 0.7842], ["O", "9b", 0.0547, 0.3533, 0.2852]], "relaxed_in": "r²SCAN+U (U = 1 eV on Cr and 1 eV on V)", "starting_structure": "a calculated one from the Alexandria database"}, "values": {"has_imaginary_modes": false, "highest_frequency_cm-1": 657, "optical_frequencies_at_gamma_cm-1": [144, 177, 177, 193, 234, 234, 265, 265, 314, 314, 324, 346, 346, 363, 411, 414, 414, 464, 464, 488, 504, 514, 514, 573, 587, 587, 644], "highest_longitudinal_frequency_at_gamma_cm-1": 646, "frequencies_at_zone_boundary_cm-1": {"q = (0, 1/2, 1)": [99, 117, 124, 131, 138, 177, 215, 217, 232, 272, 274, 297, 313, 324, 348, 368, 375, 393, 418, 450, 470, 476, 496, 516, 532, 543, 584, 596, 632, 640], "q = (1/2, 0, 1/2)": [102, 107, 118, 121, 142, 150, 234, 245, 258, 271, 286, 292, 303, 312, 344, 353, 382, 393, 408, 427, 453, 473, 491, 512, 529, 535, 604, 608, 641, 650], "q = (0, 0, 3/2)": [105, 105, 123, 123, 130, 136, 257, 257, 259, 264, 277, 277, 313, 313, 343, 343, 400, 405, 412, 412, 466, 466, 543, 543, 544, 551, 560, 560, 647, 657]}, "dispersion_cm-1": {"(ζ, 0, 0)": {"ζ = 0": [0, 0, 0, 144, 177, 177, 193, 234, 243, 265, 281, 314, 323, 324, 346, 346, 363, 411, 414, 419, 464, 488, 504, 509, 514, 573, 587, 587, 636, 644], "ζ = 3/4*": [89, 95, 123, 138, 147, 152, 212, 247, 257, 273, 277, 296, 308, 333, 341, 347, 380, 397, 413, 445, 460, 480, 497, 524, 533, 542, 583, 590, 639, 650], "ζ = 3/2": [99, 117, 124, 131, 138, 177, 215, 217, 232, 272, 274, 297, 313, 324, 348, 368, 375, 393, 418, 450, 470, 476, 496, 516, 532, 543, 584, 596, 632, 640]}, "(ζ, ζ, 0)": {"ζ = 0": [0, 0, 0, 144, 177, 177, 193, 234, 243, 265, 281, 314, 323, 324, 346, 346, 363, 411, 414, 419, 464, 488, 504, 509, 514, 573, 587, 587, 636, 644], "ζ = 1/3*": [108, 114, 118, 122, 144, 149, 216, 234, 260, 269, 287, 297, 307, 323, 338, 359, 381, 393, 419, 447, 456, 471, 490, 507, 530, 537, 602, 607, 632, 643], "ζ = 1/2": [99, 117, 124, 131, 138, 177, 215, 217, 232, 272, 274, 297, 313, 324, 348, 368, 375, 393, 418, 450, 470, 476, 496, 516, 532, 543, 584, 596, 632, 640]}, "(0, 0, ζ)": {"ζ = 0": [0, 0, 0, 144, 177, 177, 212, 234, 234, 265, 265, 314, 314, 346, 346, 351, 399, 412, 414, 414, 464, 464, 503, 514, 514, 573, 587, 587, 632, 646], "ζ = 3/4*": [57, 59, 102, 138, 157, 160, 214, 246, 248, 256, 281, 311, 322, 323, 343, 347, 396, 405, 414, 423, 459, 469, 519, 521, 525, 565, 576, 579, 640, 652], "ζ = 3/2": [105, 105, 123, 123, 130, 136, 257, 257, 259, 264, 277, 277, 313, 313, 343, 343, 400, 405, 412, 412, 466, 466, 543, 543, 544, 551, 560, 560, 647, 657]}}, "density_of_states": {"bin_width_cm-1": 40, "percent_of_modes": [0, 1, 7, 11, 1, 6, 8, 9, 9, 7, 6, 8, 7, 7, 5, 5, 4]}, "mean_frequency_cm-1": 358, "mean_frequency_by_element_cm-1": {"In": 169, "Cr": 312, "V": 293, "O": 440}, "debye_temperature_of_the_mean_frequency_K": 687, "widest_gap_cm-1": 23, "branch_groups": [{"branches": 6, "range_cm-1": [0, 177], "kinetic_energy_percent": {"In": 77, "O": 11}}, {"branches": 22, "range_cm-1": [193, 608], "kinetic_energy_percent": {"O": 70, "Cr": 12, "V": 12}}, {"branches": 2, "range_cm-1": [631, 657], "kinetic_energy_percent": {"O": 91}}], "zero_point_energy_meV_per_atom": 66.6, "vibrational_free_energy_meV_per_atom": {"50 K": 67, "100 K": 65, "200 K": 58, "298 K": 43, "600 K": -39, "1000 K": -204}, "vibrational_entropy_J_per_K_mol_atoms": {"50 K": 0.9, "100 K": 3.8, "200 K": 11.2, "298 K": 18.0, "600 K": 33.1, "1000 K": 45.3}, "isochoric_heat_capacity_J_per_K_mol_atoms": {"50 K": 2.2, "100 K": 6.8, "200 K": 14.9, "298 K": 19.1, "600 K": 23.2, "1000 K": 24.3}, "isochoric_specific_heat_at_298_K_J_per_g_K": 0.446, "mean_on_site_force_constant_N_per_m": {"In": 258, "Cr": 340, "V": 293, "O": 200}, "rms_displacement_along_one_axis_at_298_K_Å": {"In": 0.065, "Cr": 0.058, "V": 0.06, "O": 0.073}, "rms_displacement_along_one_axis_at_0_K_Å": {"In": 0.033, "Cr": 0.036, "V": 0.037, "O": 0.053}, "rms_displacement_by_axis_at_298_K_Å": {"In": {"c": 0.07, "perpendicular to c": 0.062}, "Cr": {"c": 0.06, "perpendicular to c": 0.057}, "V": {"c": 0.063, "perpendicular to c": 0.059}, "O": {"c": 0.078, "perpendicular to c": 0.071}}}, "ground_state": {"method": "r²SCAN+U", "program": "dft", "energy_above_hull_meV_per_atom": 46, "magnetic_order": "ferromagnetic", "kind_of_order_is_decided_in_this_method": false}, "notes_on_the_results": {"notes": ["For the interpolation, each force constant, apart from the dipoles' part, which is summed by Ewald's method, is shared among its pair's periodic images, with weights that fall as the seventh power of their distance, and the shares are then adjusted to meet Born and Huang's conditions of rotational invariance and zero stress. That leaves the modes at the superlattice's own wavevectors as they were calculated.", "The zone's boundary is listed only where a wave doubles the cell. The softest mode there has 77% of its kinetic energy on In and 11% on O, and moves the atoms mostly along c. In moves furthest.", "The forces are those of its calculated ferromagnetic order at 0 K.", "The dispersion's lines are in the reciprocal axes of the conventional cell, and run from Γ up to the wave that doubles the primitive cell. A point with * is interpolated, which is least sure for the lowest branches, and can make a real mode imaginary, or an imaginary one real. At ζ = 0 the longitudinal modes have their shift for that direction.", "The remaining notes are on the crystal's structure and ground state.", "The magnetic order is undecided, since the lowest states are too close to rank with confidence.", "The gap depends on the order: in r²SCAN+U and on the same k-points, another state, with opposed spins and no net moment, has a gap that is 0.05 eV wider."]}, "run_times": {"this_property": ["r²SCAN+U single point (10 atoms, 6×6×6 k-mesh, spin-polarised): 25 s on 4 vCPUs (AMD EPYC).", "r²SCAN+U single point, 92 runs (spin-polarised): from 18 s (10 atoms, 6×6×6 k-mesh) to 69 s (20 atoms, 108 k-points) on 16 vCPUs, summing to 59 min.", "PBEsol+U single point, 5 runs (10 atoms, spin-polarised): from 7 s (4×4×4 k-mesh, light settings) to 26 s (7×7×7 k-mesh) on 4 vCPUs (AMD EPYC), summing to 66 s.", "PBEsol+U search for the lowest filling of the orbitals, 2 runs (10 atoms, 3×3×3 k-mesh, spin-polarised, light settings): 5 to 26 s each on 4 vCPUs (AMD EPYC).", "PBEsol+U relaxation (10 atoms, 98 k-points, spin-polarised, 5 steps): 19 s on 4 vCPUs (AMD EPYC).", "PBEsol+U single point with band energies (10 atoms, 7×7×7 k-mesh, bands at 92 k-points, spin-polarised): 23 s on 16 vCPUs (AMD EPYC).", "PBEsol+U single point with band energies, 2 runs (10 atoms, 7×7×7 k-mesh, spin-polarised): 24 s (bands at 15 k-points) and 32 s (bands at 33 k-points) on 4 vCPUs (AMD EPYC).", "PBEsol+U DFPT permittivity and Born charges with their ground state (10 atoms, 6×6×6 k-mesh, further k-points of its own for the field's response, spin-polarised): 34 s on 16 vCPUs (AMD EPYC).", "phonopy, phonon spectrum and thermal properties from given force constants (10 atoms): 6 s on 4 vCPUs (AMD EPYC).", "phonopy, phonon spectrum and thermal properties from given force constants (10 atoms): 41 s on 1 vCPU (Intel Xeon).", "phonopy, phonon density of states from given force constants (10 atoms): 19 s on 1 vCPU (Intel Xeon).", "phonopy, phonon dispersion from given force constants (10 atoms): 1 s on 1 vCPU (Intel Xeon).", "Together these used 16 vCPU-hours."]}}